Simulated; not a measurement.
{"formula": "CsTl2In3I6", "space_group": "C2/m", "property": "electric field gradients and quadrupole couplings", "method": {"name": "r²SCAN+rVV10", "program": "dft", "known_error": "In our tests on 74 crystals, 83 quadrupole couplings of various elements lay typically 10% from the measured ones, and within 25% four times in five, though small ones can be far off."}, "notes": ["The gradients are for atoms at rest. Vzz is the tensor's principal value of largest size. A coupling is the size of eQVzz/h, for the isotope's tabulated quadrupole moment Q (Stone, IAEA, INDC(NDS)-0833, 2021). A site's number counts its element's sites in the structure's order.", "Spin–orbit coupling is left out, which can move the gradients at and beside Tl, In and I. In our tests it moved some heavy elements' by next to nothing, and Bi's in Bi₂Se₃ by over half.", "We haven't compared a gradient at Tl with measurement, so the known error doesn't cover it.", "The remaining notes are on the crystal's structure and ground state.", "Without spin–orbit coupling, the gap in r²SCAN+rVV10 of a halide of Tl or Pb is typically about 10% too narrow.", "With spin–orbit coupling a gap in r²SCAN+rVV10 is usually too narrow, so it needn't be nearer the real one than the gap without."], "caution": "The crystal's structure or ground state is in some doubt; see the notes after the results.", "structure": {"cell": {"a": 20.528, "b": 5.329, "c": 8.895, "beta": 90.53}, "sites": [["Cs", "2a", 0, 0, 0], ["Tl", "4i", 0.3148, 0, 0.5666], ["In", "2c", 0, 0, 0.5], ["In", "4i", 0.3446, 0, 0.0701], ["I", "4i", 0.1454, 0, 0.6834], ["I", "4i", 0.1973, 0, 0.1702], ["I", "4i", 0.4607, 0, 0.7234]], "relaxed_in": "r²SCAN+rVV10", "starting_structure": "a calculated one from the Alexandria database"}, "values": {"sites": {"Cs": {"Vzz_1e21_V_per_m2": 6.74, "asymmetry": 0.15, "isotope": "133Cs", "quadrupole_coupling_size_MHz": 0.559, "highest_NQR_line_MHz": 0.12}, "Tl": {"Vzz_1e21_V_per_m2": -6.31, "asymmetry": 0.22}, "In1": {"Vzz_1e21_V_per_m2": 2.09, "asymmetry": 0.16, "isotope": "115In", "quadrupole_coupling_size_MHz": 39.0, "highest_NQR_line_MHz": 6.49}, "In2": {"Vzz_1e21_V_per_m2": -5.13, "asymmetry": 0.45, "isotope": "115In", "quadrupole_coupling_size_MHz": 95.8, "highest_NQR_line_MHz": 15.7}, "I1": {"Vzz_1e21_V_per_m2": -6.02, "asymmetry": 0.61, "Vzz_axis": "at 24° to its shortest bond (to In)", "isotope": "127I", "quadrupole_coupling_size_MHz": 100, "highest_NQR_line_MHz": 28.3}, "I2": {"Vzz_1e21_V_per_m2": -3.31, "asymmetry": 0.7, "Vzz_axis": "at 75° to its shortest bond (to In)", "isotope": "127I", "quadrupole_coupling_size_MHz": 55.0, "highest_NQR_line_MHz": 15.3}, "I3": {"Vzz_1e21_V_per_m2": 6.22, "asymmetry": 0.57, "Vzz_axis": "towards a neighbouring Tl", "isotope": "127I", "quadrupole_coupling_size_MHz": 104, "highest_NQR_line_MHz": 29.4}}}, "ground_state": {"method": "r²SCAN+rVV10", "program": "dft", "energy_above_hull_meV_per_atom": 45, "magnetic_order": "none"}, "notes_on_the_results": {"notes": ["By Löwdin's projections, I1's p orbital along the axis of Vzz holds 1.76 electrons, and the two across it 1.73 each on average; I2's p orbital along the axis of Vzz holds 1.76 electrons, and the two across it 1.73 each on average; I3's p orbital along the axis of Vzz holds 1.72 electrons, and the two across it 1.76 each on average. These counts move charge from anions to cations, so they compare only between sites with like neighbours, and to about 0.03 electron. In our tests an imbalance of under 0.2 electron followed the gradient poorly.", "The remaining notes are on the crystal's structure and ground state.", "The crystal's relaxation moved far from the starting structure."]}, "run_times": {"this_property": ["r²SCAN+rVV10 single point with electric field gradients (12 atoms, 120 k-points): 21 s on 16 vCPUs (Intel Xeon).", "r²SCAN+rVV10 single point (12 atoms, 120 k-points): 38 s on 16 vCPUs (Intel Xeon).", "Together these used 16 vCPU-minutes."]}}